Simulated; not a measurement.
{"material": "amorphous SiO₂/largely crystalline HfO₂ with an oxide layer of 50% Dy and 50% Gd, at 3.6×10¹⁴ cations/cm²", "family": "thinner and thicker dipole layers between amorphous silica and largely crystalline hafnia", "design": {"dopant": "Dy", "codopant": "Gd", "share": 50, "cations": 4}, "added_cations_1e14_per_cm2": {"Dy": 1.81, "Gd": 1.81}, "method": "Learned potentials made this structure. NEP89 quenched the two films, and PET-MAD relaxed them, and then, with every mass set to 25 u, melted the middle of the stack at 5000 K, held it at 3200 K for 4.5 ps, cooled it to 1400 K in 9 ps and then to 100 K, and relaxed it. r²SCAN in VASP at 420 eV (PAW, Γ point, dipole correction) then relaxed it for up to 12 steps, towards 0.12 eV/Å. Atoms tagged 0 stayed where the potentials put them, and those tagged 2 moved as one body. A threshold shift is the vacuum step of a blank, which is the same stack with a layer of HfO₂, less this stack's. The learned potential is poor for open 4f shells, so it melted Y in place of Dy, and only the DFT relaxation tells the two apart. There Dy is trivalent, with its 4f electrons held in the core, so their levels are left out of the gap. The learned potential is poor for open 4f shells, so it melted Y in place of Gd, and only the DFT relaxation tells the two apart. There Gd is trivalent, with its 4f electrons held in the core, so their levels are left out of the gap. Our DFT code has no PAW file of Eu, Gd or Yb with 4f in the core, so VASP calculated these cells. The undoped ones are our DFT code's. The blank's layer has as many cations as this one. What HSE06 adds to the blank is taken from a blank with eight. No cell was tested for whether bonds still join the silica to the hafnia.", "check_against_measurements": "At this dose the method failed its check. With La, Al and Y, mean shifts from the blank were 0.165 V off, where predicting no shift gives 0.166, though the three came out in the measured order. From the stack with no layer, which wasn't the check's zero, they were 0.05 V off. The measured values were interpolated or scaled from other doses, and the other elements and quantities are unchecked at this one. Measured with Dy alone, in other stacks: about −0.25 V from a 1 nm cap, of which an unknown share reached the interface (Van Elshocht et al., Journal of Vacuum Science and Technology B 27, 209, 2009). Measured with Gd alone, in other stacks: about −0.35 V from a cap of unknown dose, though +0.11 V without the gate's silicon overlayer (Caraveo-Frescas et al., Applied Physics Letters, 2012).", "limits": "There is no silicon channel, gate metal or fixed charge, and the layer was put at the interface by hand. The potentials have no explicit long-range electrostatics. PET-MAD's energies favour large dipoles more than r²SCAN's do, so it probably exaggerates differences between layers. The slab's free faces can set its gap. The melt's height is fixed by an assumed volume for each oxide, which the added thickness mostly repeats.", "note": "This is one small glass. Its step scatters from glass to glass by 0.6 to 1.2 V, depending on the layer, so only the mean of many is a prediction. A state's shares are of its weight inside VASP's PAW spheres, and another division would give other shares.", "caution": "Some of these results are doubtful; see the notes after them.", "zero_of_the_shifts": "The blank only adds HfO₂ to HfO₂, which should shift nothing, yet its vacuum step lies 0.21 ± 0.05 V from that of the stack with no layer, for an unknown cause. So the zero of these shifts is unsure by about that much, and those from the blank were mostly more negative than the measured ones.", "threshold_shift_of_all_cells_V": {"mean": -0.305, "standard_error": 0.072, "cells": 127, "mean_from_the_stack_with_no_layer": -0.09}, "r2SCAN": {"vacuum_step_hafnia_less_silica_eV": -1.8, "slab_gap_eV": 3.986, "highest_filled_state_shares": {"O": 0.91, "Si": 0.0, "Hf": 0.05, "Gd": 0.03, "Dy": 0.01}, "lowest_empty_state_shares": {"O": 0.13, "Si": 0.0, "Hf": 0.87, "Gd": 0.0, "Dy": 0.0}, "threshold_shift_V": -0.447, "largest_force_left_eV_per_angstrom": 0.079, "dopants": {"Dy": {"effective_coordination_number": 4.79, "oxygen_bond_angstrom": 2.278, "share_of_its_oxygens_on_Si": 0.73, "share_of_its_oxygens_on_Hf": 0.36}, "Gd": {"effective_coordination_number": 5.36, "oxygen_bond_angstrom": 2.283, "share_of_its_oxygens_on_Si": 0.73, "share_of_its_oxygens_on_Hf": 0.36}}, "Si_O_Si_bridges": 42, "oxygens_on_one_Si": 13, "O_O_bonds": 0}, "structure_from_the_learned_potentials": {"cell_angstrom": [10.5, 10.5, 28.0], "elements": "O O O O Si Si O Si Si Si Si O O Si O O O O Si O O O Si O O O Si Si O Si Si Si Si O O O O Si O O O Si O Si O O O O Si O O O O O O Si Si O Si O O O O O Si O O O O Si O O Hf O O O O O O O O O O O O O O Hf O Hf O Hf O O Hf O O O O O Hf Hf O Hf O O O O O Hf O Hf Hf Hf O Hf O Hf O Hf O O O O O O Hf Hf Hf O Hf O O O Hf Hf Hf O O O O Hf Hf O O Gd Dy Dy O O Gd O O O", "tags": "1110011010111111010010010010010001010111011110111000001101001110101001011121111211222112221122121211212122222221122212121212111222121121211211121111111111", "positions_angstrom": [[1.38, 3.045, 10.25], [1.675, 7.065, 13.356], [0.602, 4.552, 13.641], [1.158, 9.436, 7.432], [10.282, 9.322, 8.238], [8.368, 5.964, 13.592], [2.898, 9.641, 12.954], [3.871, 9.848, 6.746], [1.709, 1.77, 11.184], [7.702, 5.45, 6.697], [3.75, 0.248, 9.631], [4.278, 6.339, 11.222], [1.378, 5.454, 11.335], [6.674, 8.534, 14.098], [6.238, 8.476, 15.645], [2.608, 2.33, 12.387], [6.388, 6.367, 6.498], [0.366, 1.015, 11.67], [8.786, 3.986, 9.09], [4.925, 8.612, 6.576], [10.166, 4.746, 9.401], [4.45, 1.598, 9.067], [5.206, 7.167, 7.259], [8.751, 10.106, 11.543], [5.641, 7.363, 8.824], [8.546, 9.056, 5.658], [4.28, 4.748, 15.42], [4.771, 2.083, 7.554], [7.656, 3.997, 5.963], [1.149, 4.595, 9.951], [1.164, 9.407, 5.82], [3.706, 4.853, 8.154], [9.131, 0.048, 6.061], [4.894, 4.88, 9.246], [3.899, 6.18, 7.218], [8.014, 3.564, 10.437], [9.299, 10.493, 7.69], [7.038, 4.472, 11.37], [6.518, 0.62, 12.196], [2.935, 5.628, 15.303], [9.624, 7.906, 7.777], [10.34, 9.996, 11.335], [4.357, 3.764, 14.148], [8.01, 0.293, 12.788], [4.584, 10.149, 10.874], [0.422, 7.996, 5.412], [2.316, 0.659, 10.199], [6.818, 5.928, 10.724], [5.362, 6.269, 10.048], [3.931, 3.467, 7.322], [6.352, 2.299, 7.422], [4.395, 0.877, 6.511], [0.125, 0.099, 5.354], [2.744, 9.601, 5.561], [1.535, 9.278, 15.03], [5.023, 10.282, 12.437], [9.46, 7.758, 6.142], [0.407, 9.055, 12.505], [7.792, 2.586, 6.768], [8.871, 6.288, 5.921], [7.793, 4.606, 12.835], [7.817, 9.709, 14.003], [8.542, 1.692, 13.38], [8.246, 1.367, 5.779], [1.69, 8.707, 13.469], [8.867, 2.793, 7.979], [4.632, 0.882, 13.596], [2.251, 5.004, 8.853], [7.91, 5.144, 8.303], [0.662, 5.9, 12.811], [3.472, 9.816, 8.334], [0.048, 9.433, 9.827], [1.808, 2.29, 17.321], [8.628, 5.447, 15.112], [1.495, 9.34, 22.643], [5.943, 0.669, 16.862], [8.484, 0.497, 16.995], [8.942, 5.773, 18.837], [8.219, 7.66, 17.052], [6.737, 5.842, 22.646], [3.111, 9.467, 18.93], [5.772, 6.284, 18.214], [1.809, 7.59, 20.826], [9.552, 9.345, 22.593], [9.549, 5.85, 22.601], [7.106, 2.921, 15.374], [0.492, 2.244, 18.895], [5.59, 0.593, 22.214], [4.339, 4.1, 20.633], [8.181, 5.846, 21.124], [5.673, 9.313, 18.544], [4.443, 7.727, 18.57], [4.339, 0.593, 20.628], [7.065, 4.095, 20.83], [7.205, 5.893, 16.633], [7.064, 0.594, 20.83], [3.266, 7.785, 16.983], [4.295, 5.852, 22.591], [1.093, 4.346, 17.587], [0.719, 0.57, 17.075], [5.593, 4.094, 22.218], [4.506, 0.683, 18.378], [7.063, 7.594, 20.832], [5.024, 4.237, 18.603], [1.812, 0.593, 20.826], [9.592, 0.594, 20.64], [9.551, 2.344, 22.595], [6.738, 9.344, 22.646], [1.81, 4.096, 20.82], [2.927, 9.342, 21.11], [4.296, 9.345, 22.583], [9.819, 0.557, 18.541], [1.804, 9.321, 17.167], [0.347, 0.592, 22.221], [9.591, 4.096, 20.641], [5.589, 7.593, 22.218], [1.34, 2.43, 15.337], [0.347, 4.093, 22.222], [5.495, 8.862, 13.05], [0.345, 7.591, 22.224], [0.406, 9.28, 18.696], [1.494, 5.839, 22.644], [8.382, 9.35, 18.985], [1.494, 2.346, 22.637], [7.281, 7.127, 13.612], [3.19, 2.29, 18.909], [7.282, 2.248, 17.184], [2.93, 5.844, 21.113], [8.179, 9.344, 21.122], [4.297, 2.345, 22.582], [9.804, 3.882, 18.533], [6.738, 2.344, 22.642], [5.717, 2.347, 18.686], [3.172, 0.624, 16.764], [8.182, 2.344, 21.12], [9.618, 7.682, 18.5], [2.928, 2.345, 21.108], [6.918, 4.249, 17.722], [8.448, 2.287, 19.038], [9.592, 7.591, 20.64], [0.702, 7.29, 17.226], [2.182, 5.964, 17.096], [7.128, 9.5, 17.161], [4.339, 7.592, 20.63], [5.635, 5.616, 15.499], [6.189, 2.486, 13.579], [3.601, 4.489, 12.196], [9.757, 3.164, 14.687], [3.986, 3.993, 16.882], [9.266, 3.159, 16.791], [2.629, 0.912, 14.368], [3.251, 5.853, 18.905], [5.661, 3.715, 11.746], [9.64, 6.472, 12.712]]}, "structure_after_r2SCAN": {"cell_angstrom": [10.5, 10.5, 28.0], "elements": "O O O O Si Si O Si Si Si Si O O Si O O O O Si O O O Si O O O Si Si O Si Si Si Si O O O O Si O O O Si O Si O O O O Si O O O O O O Si Si O Si O O O O O Si O O O O Si O O Hf O O O O O O O O O O O O O O Hf O Hf O Hf O O Hf O O O O O Hf Hf O Hf O O O O O Hf O Hf Hf Hf O Hf O Hf O Hf O O O O O O Hf Hf Hf O Hf O O O Hf Hf Hf O O O O Hf Hf O O Gd Dy Dy O O Gd O O O", "tags": "1110011010111111010010010010010001010111011110111000001101001110101001011121111211222112221122121211212122222221122212121212111222121121211211121111111111", "positions_angstrom": [[1.308, 2.976, 10.143], [1.873, 6.952, 13.269], [0.618, 4.496, 13.604], [1.158, 9.436, 7.432], [10.282, 9.322, 8.238], [8.509, 5.902, 13.58], [3.185, 9.475, 12.815], [3.871, 9.848, 6.746], [1.674, 1.746, 11.115], [7.702, 5.45, 6.697], [3.793, 0.218, 9.64], [4.307, 6.334, 11.235], [1.419, 5.366, 11.314], [6.63, 8.307, 14.181], [6.228, 8.098, 15.741], [2.582, 2.34, 12.3], [6.388, 6.367, 6.498], [0.336, 0.98, 11.638], [8.786, 3.986, 9.09], [4.925, 8.612, 6.576], [10.153, 4.764, 9.412], [4.45, 1.598, 9.067], [5.206, 7.167, 7.259], [8.862, 9.766, 11.804], [5.641, 7.363, 8.824], [8.546, 9.056, 5.658], [4.338, 4.568, 15.322], [4.771, 2.083, 7.554], [7.656, 3.997, 5.963], [1.144, 4.551, 9.917], [1.164, 9.407, 5.82], [3.706, 4.853, 8.154], [9.131, 0.048, 6.061], [4.892, 4.883, 9.256], [3.899, 6.18, 7.218], [8.004, 3.533, 10.415], [9.299, 10.493, 7.69], [7.097, 4.484, 11.372], [6.537, 0.297, 12.281], [3.025, 5.498, 15.175], [9.624, 7.906, 7.777], [10.395, 9.916, 11.359], [4.339, 3.526, 14.1], [8.004, 0.028, 12.926], [4.653, 10.079, 10.84], [0.422, 7.996, 5.412], [2.352, 0.599, 10.23], [6.845, 5.932, 10.724], [5.383, 6.271, 10.049], [3.931, 3.467, 7.322], [6.352, 2.299, 7.422], [4.395, 0.877, 6.511], [0.125, 0.099, 5.354], [2.744, 9.601, 5.561], [1.755, 9.208, 14.888], [4.87, 10.013, 12.485], [9.46, 7.758, 6.142], [0.732, 9.019, 12.385], [7.792, 2.586, 6.768], [8.871, 6.288, 5.921], [7.99, 4.571, 12.756], [7.732, 9.536, 14.237], [8.576, 1.453, 13.406], [8.246, 1.367, 5.779], [1.946, 8.587, 13.364], [8.867, 2.793, 7.979], [4.635, 0.757, 13.576], [2.251, 5.004, 8.853], [7.91, 5.144, 8.303], [0.756, 5.845, 12.79], [3.472, 9.816, 8.334], [0.012, 9.432, 9.825], [1.903, 2.23, 17.229], [8.734, 5.344, 15.089], [1.62, 9.241, 22.474], [6.061, 0.544, 16.71], [8.593, 0.405, 16.862], [9.024, 5.693, 18.697], [8.374, 7.59, 16.892], [6.862, 5.743, 22.476], [3.223, 9.37, 18.765], [5.877, 6.186, 18.107], [1.934, 7.491, 20.657], [9.678, 9.246, 22.424], [9.674, 5.75, 22.431], [7.216, 2.819, 15.234], [0.576, 2.166, 18.75], [5.715, 0.493, 22.045], [4.465, 4.0, 20.464], [8.307, 5.747, 20.954], [5.782, 9.219, 18.392], [4.557, 7.64, 18.404], [4.464, 0.494, 20.459], [7.19, 3.995, 20.661], [7.234, 5.868, 16.507], [7.189, 0.495, 20.66], [3.354, 7.679, 16.844], [4.42, 5.753, 22.422], [1.166, 4.292, 17.498], [0.85, 0.476, 16.942], [5.718, 3.995, 22.048], [4.625, 0.591, 18.216], [7.188, 7.495, 20.663], [5.147, 4.132, 18.463], [1.938, 0.493, 20.657], [9.717, 0.495, 20.47], [9.676, 2.245, 22.425], [6.863, 9.245, 22.476], [1.935, 3.997, 20.651], [3.052, 9.243, 20.94], [4.421, 9.246, 22.414], [9.93, 0.477, 18.381], [1.921, 9.23, 17.061], [0.472, 0.493, 22.052], [9.716, 3.997, 20.472], [5.714, 7.494, 22.049], [1.385, 2.431, 15.284], [0.473, 3.994, 22.052], [5.47, 8.636, 13.142], [0.47, 7.492, 22.055], [0.505, 9.194, 18.546], [1.619, 5.74, 22.475], [8.487, 9.254, 18.825], [1.619, 2.247, 22.468], [7.347, 6.986, 13.616], [3.301, 2.185, 18.79], [7.387, 2.153, 17.034], [3.055, 5.745, 20.943], [8.305, 9.245, 20.953], [4.422, 2.246, 22.413], [9.883, 3.805, 18.382], [6.863, 2.244, 22.472], [5.818, 2.249, 18.51], [3.281, 0.588, 16.64], [8.307, 2.244, 20.951], [9.735, 7.586, 18.342], [3.054, 2.246, 20.938], [7.008, 4.166, 17.546], [8.546, 2.195, 18.889], [9.717, 7.492, 20.47], [0.821, 7.204, 17.097], [2.284, 5.867, 16.966], [7.258, 9.397, 17.029], [4.464, 7.493, 20.461], [5.708, 5.403, 15.364], [6.232, 2.288, 13.452], [3.646, 4.487, 12.21], [9.732, 3.076, 14.58], [4.031, 3.874, 16.802], [9.354, 3.032, 16.674], [2.619, 0.92, 14.283], [3.357, 5.778, 18.753], [5.716, 3.754, 11.789], [9.775, 6.528, 12.768]]}, "notes_on_the_results": {"known_limit": "Where our DFT code holds a lanthanide's 4f shell in the core, it uses pslibrary's PAW files with an added f projector. That projector was set by agreement with VASP, so a repeat in VASP isn't wholly independent. "}, "run_times": ["melt and quench of 2 cells with the learned potential PET-MAD, 64 runs (154 atoms): 1,922 to 4,210 s each on 4 vCPUs (AMD EPYC, Intel Xeon).", "r²SCAN relaxation in VASP, 128 runs (154 atoms): 624 to 10,352 s each on 16 vCPUs (AMD EPYC, Intel Xeon).", "HSE06 single point in VASP, 4 runs (154 atoms): 999 to 1,909 s each on 16 vCPUs (AMD EPYC, Intel Xeon)."]}